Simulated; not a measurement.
{"formula": "LiO3", "space_group": "Imm2", "property": "lattice thermal conductivity", "of": {"temperature_K": 300}, "method": {"name": "the phonons' Boltzmann equation with three-phonon, four-phonon and isotope scattering but none by spins, and wave-like tunnelling between branches, on forces from r²SCAN", "program": "The DFT code, phono3py 4.13 and FourPhonon 1.3, with our own scripts for the force constants", "known_error": "In our tests near 300 K, some in PBEsol, crystals that were too anharmonic for this method or had imaginary modes came out at 0.3 to 4 times the measured value."}, "notes": ["An element's sites are numbered in the order in which the structure lists them.", "Wavevectors q are in the reciprocal axes of the conventional cell.", "The remaining notes are on the crystal's structure and ground state.", "r²SCAN can choose the wrong magnetic order, or give one to a crystal that really has none."], "caution": "Some of these results are doubtful; see the notes after them.", "structure": {"cell": {"a": 2.898, "b": 4.953, "c": 5.413}, "sites": [["Li", "2a", 0, 0, 0], ["O", "2a", 0, 0, 0.5024], ["O", "4d", 0, 0.2231, 0.6422]], "relaxed_in": "r²SCAN", "starting_structure": "a calculated one from the Open Quantum Materials Database"}, "values": {"conductivity_W_per_m_K": null}, "ground_state": {"method": "r²SCAN", "program": "dft", "energy_above_hull_meV_per_atom": 118, "magnetic_order": "antiferromagnetic"}, "notes_on_the_results": {"notes": ["The conductivity isn't settled, since the calculation gives its phonons a mean width of 10.7% of their frequencies, which is too wide for the method, whose limit is 8%. That width may be the method's error, since the crystal has stiff bonds, with phonons up to 1109 cm⁻¹, and where such bonds swing, as in a molecular ion, this method can overstate four-phonon scattering. Without four-phonon scattering, whose calculated rates are unsure once they are so high, the mean width would be 7.1%. The fitted force constants give no imaginary phonon.", "The solution itself came to 2.41 W/(m K), as a mean over directions. That and the figures below may be far off, and count as no values. In our tests, crystals that were too anharmonic mostly came out at 0.4 to 0.9 times their measured conductivities, but CuI at 4 times. The force constants were fitted to the forces in 140 randomly displaced supercells, with Born charges found by perturbation theory with PBEsol, on the crystal as relaxed in that.", "By direction, the solution came to 2.26 W/(m K) along a, 3.04 along b and 1.93 along c.", "The forces are those of the antiferromagnetic state that was calculated, at 0 K. Its spins then have less symmetry than the crystal, so the fit averages the force constants over their domains, and misses the harmonic forces by 1.8%. Heat that the spins carry is left out, and so is their scattering of phonons. That scattering would lower the lattice's part, above all where the spins are disordered. In our test at 300 K, MnF₂, MnO and MnTe, and NiO and Fe₂O₃ with a U, came out at 0.7 to 1.4 times their measured conductivities, but Cr₂O₃ at 3.4 times.", "The heat capacity is 3.17 MJ/(m³ K). In displacements as large as classical thermal motion's, the cubic forces are 18% of the harmonic ones. The strongest bonds set that figure, which says little of a loosely held atom. Over all the modes, most of which carry little heat, the phonons' widths are on average 10.7% of their frequencies, and would be 7.1% without four-phonon scattering. Four-phonon collisions make 21% of the scattering of those that carry the heat.", "Half of the heat is carried by phonons below 90 cm⁻¹, and nine tenths below 204, in a spectrum that reaches 1109 and whose widest gap runs from 424 to 678. Half is carried by free paths of over 4.8 nm, in modes that hold 1.6% of the heat capacity. Half is carried by phonons that are faster than 3.1 km/s, and half by those that live longer than 1.3 ps. These medians follow whichever modes still carry the heat, so more scattering can raise them.", "By frequency, in steps of 50 cm⁻¹ from zero, the shares of the heat are 22, 33, 24, 11, 5 and 2%, with 4% above 300. By branch, counted from the lowest at each wavevector, the first 6 carry 20, 32, 32, 7, 2 and 1%, and the other 6 together 5%.", "These are the 8 modes with the largest shares of the heat on this mesh of 3,762 wavevectors, each with its number of equivalent wavevectors, its frequency, speed and lifetime, and their joint share: branch 3 at q = (1/19, 0, 0), ×2, 30 cm⁻¹, 4.9 km/s, 17 ps, 2.0%; branch 2 at q = (1/19, 1/11, 1/9), ×8, 44 cm⁻¹, 3.9 km/s, 7.4 ps, 1.8%; branch 3 at q = (1/19, 0, 1/9), ×4, 48 cm⁻¹, 5.2 km/s, 7.4 ps, 1.8%; branch 3 at q = (1/19, 1/11, 1/9), ×8, 65 cm⁻¹, 6.8 km/s, 2.4 ps, 1.8%; branch 3 at q = (0, 1/11, 0), ×2, 53 cm⁻¹, 8.5 km/s, 4.9 ps, 1.7%; branch 3 at q = (0, 1/11, 1/9), ×4, 61 cm⁻¹, 7.6 km/s, 3.3 ps, 1.7%; branch 3 at q = (1/19, 1/11, 0), ×4, 57 cm⁻¹, 7.9 km/s, 3.0 ps, 1.6%; branch 3 at q = (0, 0, 1/9), ×2, 38 cm⁻¹, 5.5 km/s, 7.6 ps, 1.3%. The modes nearest Γ also stand for the longer waves that the mesh misses, so their shares, and those of the lowest frequencies, depend on the mesh. The four-phonon rates are sampled at random, so the lifetime and share of a mode that is scattered mostly that way can be far off.", "It would be 29% higher without four-phonon scattering, the same with one isotope of each element, and 1% lower by relaxation times, which treat every collision as resisting the flow. Tunnelling between modes gives 14% of it, or 0.35 W/(m K), which is left out of the shares of the heat above. Our own correction for the longest sound waves, which phono3py's mesh samples poorly, gives 8% of the conductivity. In grains of 100 nm, whose walls scatter every phonon, it is 2.17 W/(m K), or 90% as much. That includes 0.35 W/(m K) of tunnelling, which was calculated again with the walls' scattering added to the modes' widths. Of the heat in those grains, tunnelling aside, half is carried below 99 cm⁻¹ and nine tenths below 216, and the lowest three branches carry 83%. With tunnelling, the conductivity within such a grain is 2.03 W/(m K) along a, 2.77 along b and 1.71 along c. Tunnelling isn't calculated again for the mean values without four-phonon scattering and with one isotope of each element, but is held at 0.35 W/(m K).", "By the fitted force constants, the lowest optical mode at Γ is 165 cm⁻¹, moving the atoms mostly along a, with 100% of its kinetic energy on O (100% on O2); and the lowest mode of the waves that double the cell, at the zone-boundary point q = (0, 0, 1), is 69 cm⁻¹, with 91% of its kinetic energy on O (81% on O2 and 10% on O1). A mode can be low because its atoms are heavy, so these shares needn't show which atom is held most loosely.", "At 300 K its phonons are strongly damped. Heat then also shifts their frequencies, which is left out, and can change the value by a third or more. The widths and the four-phonon share may be too high, and the conductivity too low, since the crystal has stiff bonds, with phonons up to 1109 cm⁻¹, and where such bonds swing, as in a molecular ion, this method can overstate four-phonon scattering.", "A separate calculation of its harmonic spectrum, by frozen waves, found no imaginary mode at its own wavevectors.", "The remaining notes are on the crystal's structure and ground state.", "Where a spin is spread over several atoms, as here, the gap in r²SCAN was typically about half of HSE06's in our tests."]}, "run_times": {"this_property": ["Drawing of randomly displaced supercells: 1 s on 4 vCPUs (AMD EPYC).", "r²SCAN single point, 100 runs (spin-polarised): from 5 s (32 atoms, 18 k-points) to 19 s (40 atoms, 48 k-points) on 16 vCPUs (AMD EPYC), summing to 14 min.", "r²SCAN single point, 44 runs (spin-polarised): from 10 s (24 atoms, 18 k-points) to 17 s (40 atoms, 2×2×2 k-mesh) on 4 vCPUs (AMD EPYC), summing to 9.7 min.", "PBEsol single point, 2 runs (8 atoms, spin-polarised): 6 s (128 k-points) and 10 s (512 k-points) on 4 vCPUs (AMD EPYC).", "PBEsol relaxation (8 atoms, 243 k-points, spin-polarised, 9 steps): 9 s on 16 vCPUs (AMD EPYC).", "PBEsol single point with band energies (8 atoms, 512 k-points, bands at 399 k-points, spin-polarised): 12 s on 16 vCPUs (AMD EPYC).", "PBEsol single point with band energies (8 atoms, 512 k-points, bands at 78 k-points, spin-polarised): 15 s on 4 vCPUs (AMD EPYC).", "PBEsol DFPT permittivity and Born charges with their ground state (8 atoms, 512 k-points, 1,024-point k-mesh for the field's response in a reduced basis, 3,584-point k-mesh for the sum of the electric susceptibility, spin-polarised): 2.7 min on 16 vCPUs (AMD EPYC).", "phono3py and FourPhonon, phonon Boltzmann transport with three-phonon scattering and randomly sampled four-phonon processes, after a fit of force constants to given forces (4 atoms, 3,762 three-phonon q-points): 6.2 min on 16 vCPUs (AMD EPYC).", "Together these used 6.8 vCPU-hours."]}}